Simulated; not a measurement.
{"formula": "MgBeGeO4", "space_group": "I-4", "property": "refractive index and optical absorption", "method": {"name": "r²SCAN by independent particles, moved to HSE06's gap, without excitons, local fields, phonons or spin–orbit coupling", "program": "dft", "known_error": "In our tests on 54 crystals with direct gaps over 1.2 eV, it missed the refractive index measured below the gap by 3% on average, while Abbe numbers were about a quarter too high, and absorption near the edge was often only half the measured."}, "notes": ["The remaining notes are on the crystal's structure and ground state.", "The gap in r²SCAN is typically 20 to 30% too narrow, by our tests."], "values": {"refractive_index_at_long_wavelengths": 1.67, "electronic_permittivity": 2.8, "refractive_index_at_589_nm": 1.69, "birefringence_at_long_wavelengths": 0.002, "birefringence_at_589_nm": 0.001, "abbe_number": 59, "onset_of_direct_absorption_at_1_per_μm_eV": 5.99, "onset_above_band_gap_eV": 0.16, "onset_of_direct_absorption_at_10_per_μm_eV": 6.58, "direct_absorption_at_589_nm_per_μm": 0, "efficiency_of_an_ideal_solar_cell_0.5_μm_thick_by_direct_absorption_percent": 0.0}, "structure": {"cell": {"a": 4.567, "c": 7.291}, "sites": [["Mg", "2a", 0, 0, 0], ["Be", "2c", 0, 0.5, 0.25], ["Ge", "2b", 0, 0, 0.5], ["O", "8g", 0.1854, 0.2708, 0.3738]], "relaxed_in": "r²SCAN", "starting_structure": "a calculated one from the Alexandria database"}, "ground_state": {"method": "r²SCAN", "program": "dft", "energy_above_hull_meV_per_atom": 58, "magnetic_order": "none"}, "notes_on_the_results": {"notes": ["Every transition is moved up by 1.09 eV, which makes the least direct gap 5.95 eV, as in HSE06. The band gap in HSE06 is 5.83 eV, and without phonons nothing is absorbed between the two.", "The transition across r²SCAN's least direct gap, at Γ, is allowed: its Kane energy 2|p|²/m is 3.17 eV, as a mean over polarisations (0.00 across c and 9.5 along c). Another strong transition lies only 0.09 eV higher, and isn't counted.", "Some polarisation reaches 1 per μm at 5.95 eV, and at 6.05 eV all of them do, a spread of 0.10 eV. By axis, it is first reached at 6.05 eV across c and 5.95 eV along c.", "Up to 13 eV, the mean ε₂, smoothed by 0.1 eV, has peaks of 1.9 at 8.7 eV, 1.8 at 9.8 eV and 3.7 at 12.0 eV.", "The onsets share the error of HSE06's gap. In our tests on crystals other than halides to which it gave 4 to 6 eV, HSE06 missed 14 measured band gaps by 0.4 eV on average, nearly always too narrow, and 28 edges of absorption by as much, either way."]}, "run_times": {"this_property": ["HSE06 single point with band energies (7 atoms, 4×4×4 k-mesh, bands at 1 k-point): 6 s on 16 vCPUs (Intel Xeon).", "r²SCAN single point with independent-particle optics (7 atoms, 6×6×6 k-mesh, 44 bands, k·p interpolation between the k-points): 28 s on 4 vCPUs (Intel Xeon).", "r²SCAN single point with independent-particle optics (7 atoms, 6×6×6 k-mesh, 1 k-point for the optics, 13 empty bands): 12 s on 4 vCPUs (Intel Xeon).", "Together these used 4.3 vCPU-minutes."]}}